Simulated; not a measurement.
{"formula": "LiCa2IO6", "space_group": "R-3", "property": "band gap", "method": {"name": "HSE06, without phonons or spin–orbit coupling, but for the values that name the coupling", "program": "dft", "known_error": "In our tests on crystals other than halides to which it gave 4 to 6 eV, HSE06 missed 14 measured band gaps by 0.4 eV on average, nearly always too narrow, and 28 edges of absorption by as much, either way."}, "notes": ["The change that spin–orbit coupling makes to the gap is from HSE06 made self-consistent with it.", "Coordinates of k are in the reciprocal axes of the conventional cell."], "values": {"band_gap_eV": 5.03, "gap_type": "indirect", "valence_top_at": "zone-boundary point k = (0, 0.5, 1)", "conduction_bottom_at": "Γ", "least_direct_gap_eV": 5.2, "least_direct_gap_at": "Γ", "band_gap_with_spin_orbit_eV": 5.03, "least_direct_gap_with_spin_orbit_eV": 5.21}, "structure": {"cell": {"a": 5.529, "c": 13.173}, "sites": [["Li", "3a", 0, 0, 0], ["Ca", "6c", 0, 0, 0.2528], ["I", "3b", 0, 0, 0.5], ["O", "18f", 0.0259, 0.4353, 0.2483]], "relaxed_in": "r²SCAN", "starting_structure": "a calculated one from the Alexandria database"}, "ground_state": {"method": "r²SCAN", "program": "dft", "energy_above_hull_meV_per_atom": 22, "band_gap_eV": 3.86, "band_gap_with_spin_orbit_eV": 3.87, "magnetic_order": "none"}, "notes_on_the_results": {"notes": ["The remaining notes are on the crystal's structure and ground state.", "The crystal lies 22 meV per atom above another structure of this formula, one built by analogy with a form of NaCa₂IO₆, in space group P2_1/c."]}, "run_times": {"this_property": ["HSE06 single point with band energies, 2 runs (10 atoms): 7 s (3×3×3 k-mesh, bands at 1 k-point) and 16 s (50 k-points, bands at 2 k-points) on 16 vCPUs (Intel Xeon).", "HSE06+SOC single point with band energies (10 atoms, 3×3×3 k-mesh, bands at 1 k-point): 40 s on 16 vCPUs (Intel Xeon).", "Together these used 17 vCPU-minutes."]}}